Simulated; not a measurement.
{"formula": "Na4Ce2Cl9", "space_group": "P-3c1", "property": "orbital make-up of the electronic states", "method": {"name": "r²SCAN+U (U = 1 eV on Ce), with Löwdin's projections of the states", "program": "dft", "known_error": "We haven't tested it with a U on an f shell, and without a U another choice of orbitals often changes a share by 10 to 60% of itself, and typically moves a centre by 0.1 eV, or by 0.3 for an early metal's d and 0.7 for a metal's p."}, "notes": ["The DFT code projects the states on free atoms' orbitals, made orthogonal by Löwdin's method, and our own script averages over energy, so counts and shares are approximate.", "A shell's centre is the mean energy of the middle 80% of its filled states, over all its element's atoms, and its marks are the means around their 10% and 90% points. Its count includes its share of the bonds, so a formally empty shell has one too.", "Energies are from the valence-band top, and states are counted down to −12 eV, or −17 for Ce 5d and Cl 3p. A shell may have gaps between its marks, so its centre is a mean and needn't be a level. Weight in a distant band can pull a mark far out, and the centre too.", "The U lowers the filled states of the shell that it acts on and raises the empty ones, so these figures depend on its size.", "The shares of the highest filled and the lowest empty state are means over any states that are degenerate with them. Those within 0.3 eV can differ, since a flatter band nearby can outweigh that state.", "The rest of the states lies in shells that aren't named, such as most elements' outer s, or in no orbital, as between the atoms. Most metals' empty p shells aren't projected on, so their neighbours' counts and shares take in part of that weight.", "The d shell of Ce is wide enough to take in part of the neighbours' states, so its weight in the filled states can be too high.", "These states are calculated without spin–orbit coupling, which would split Ce 4f.", "The remaining notes are on the crystal's structure and ground state.", "In our tests on UO₂, CeO₂ and CeF₃, the gap in r²SCAN+U was about 1 to 3 eV too narrow (against the measured gaps in Chen and Kaltsoyannis, J. Phys. Chem. C 126, 11426, 2022; Lukens et al., Chemical Science, 2023; and Itoh et al., Journal of Luminescence, 2009).", "r²SCAN+U can choose the wrong magnetic order, or give one to a crystal that really has none."], "caution": "The crystal's structure or ground state is in some doubt; see the notes after the results.", "values": {"filled_shells": {"Ce 5d": {"electrons_per_atom": 1.2, "centre_eV": -5.36, "lower_mark_eV": -6.3, "upper_mark_eV": -0.8}, "Ce 4f": {"electrons_per_atom": 1.4, "centre_eV": -0.91, "lower_mark_eV": -2.5, "upper_mark_eV": 0.0}, "Cl 3p": {"electrons_per_atom": 5.6, "centre_eV": -5.35, "lower_mark_eV": -6.2, "upper_mark_eV": -4.7}}, "shares_within_0.3_eV_of_the_valence_band_top_percent": {"Ce 4f": 57, "Ce 5d": 36, "Cl 3p": 4, "the rest": 3}, "shares_within_0.3_eV_of_the_conduction_band_bottom_percent": {"Ce 4f": 89, "Ce 5d": 6, "Cl 3p": 3, "the rest": 2}, "shares_of_the_highest_filled_state_percent": {"Ce 4f": 61, "Ce 5d": 33, "Cl 3p": 3, "the rest": 3}, "shares_of_the_lowest_empty_state_percent": {"Ce 4f": 95, "Cl 3p": 2, "Ce 5d": 1, "the rest": 1}, "other_spins_edge_below_the_valence_band_top_eV": 4.58, "other_spins_edge_above_the_conduction_band_bottom_eV": 0.74, "top_and_bottom_have_opposite_spins": false}, "structure": {"cell": {"a": 7.122, "c": 18.902}, "sites": [["Na", "4d", "1/3", "2/3", 0.0145], ["Na", "4d", "1/3", "2/3", 0.3212], ["Ce", "4c", 0, 0, 0.1506], ["Cl", "6f", 0.3104, 0, 0.25], ["Cl", "12g", 0.0256, 0.3626, 0.9163]], "relaxed_in": "r²SCAN+U (U = 1 eV on Ce)", "starting_structure": "a calculated one from the Alexandria database"}, "ground_state": {"method": "r²SCAN+U", "program": "dft", "energy_above_hull_meV_per_atom": 51, "magnetic_order": "ferromagnetic", "kind_of_order_is_decided_in_this_method": false}, "notes_on_the_results": {"notes": ["The remaining notes are on the crystal's structure and ground state.", "The magnetic order is undecided, since the lowest states are too close to rank with confidence.", "The electrons with a U may settle in several states, and this is the lowest that a search found in this cell."]}, "run_times": {"this_property": ["r²SCAN+U single point with density of states (30 atoms, 75 k-points, 243-point k-mesh for the density of states, spin-polarised): 78 s on 16 vCPUs (AMD EPYC)."]}}